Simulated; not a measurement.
{"formula": "Na5ICl4", "space_group": "I4/m", "property": "spin–orbit splittings at the band edges", "method": {"name": "r²SCAN with spin–orbit coupling", "program": "dft", "known_error": "In our tests on 11 semiconductors with no atom heavier than tellurium, r²SCAN's split-off energies were typically 5% under the measured ones (in Carrier and Wei, arXiv:cond-mat/0403409), while its gaps are usually too narrow, and its spin splittings have had only one test against measurement (Sakano et al., arXiv:1205.3005)."}, "notes": ["The bands, and so the gap, were made self-consistent with spin–orbit coupling, with no atom moved.", "The crystal has an inversion, which with time reversal keeps every level twofold, so no band's spins are split.", "Coordinates of k are in the reciprocal axes of the conventional cell.", "The remaining notes are on the crystal's structure and ground state.", "The gap of a halide in r²SCAN+rVV10 is typically 25 to 35% too narrow, by our tests.", "With spin–orbit coupling a gap in r²SCAN+rVV10 is usually too narrow, so it needn't be nearer the real one than the gap without."], "structure": {"cell": {"a": 9.086, "c": 5.806}, "sites": [["Na", "2a", 0, 0, 0], ["Na", "8h", 0.1813, 0.3895, 0], ["I", "2b", 0, 0, 0.5], ["Cl", "8h", 0.1041, 0.6965, 0]], "relaxed_in": "r²SCAN+rVV10", "starting_structure": "a calculated one from the Alexandria database"}, "values": {"r²SCAN_gap_without_the_coupling_eV": 5.28, "r²SCAN_gap_with_the_coupling_eV": 5.08, "valence_top_at": "Γ", "conduction_bottom_at": "Γ", "valence_spin_splitting_meV": 0, "valence_spin_splitting_coefficient_α_eV_Å": 0, "conduction_spin_splitting_meV": 0, "conduction_spin_splitting_coefficient_α_eV_Å": 0}, "ground_state": {"method": "r²SCAN+rVV10", "program": "dft", "energy_above_hull_meV_per_atom": 34, "magnetic_order": "none"}, "notes_on_the_results": {"notes": ["Without the coupling, the valence edge at the zone-boundary point k = (0.5, 0.5, 0) has three levels within 421 meV. With it, the second pair of levels there lies 252 meV lower than the first, and the third 879 meV lower. The closest fit to one threefold level has a split-off energy of 693 meV. That doesn't count as a value, since levels so far apart may be unrelated, and fit by chance.", "Without the coupling, the conduction edge isn't a threefold level that lies clear of the other bands, so it gets no split-off energy."]}, "run_times": {"this_property": ["r²SCAN single point, 2 runs (10 atoms): 6 s (45 k-points) and 14 s (160 k-points) on 4 vCPUs (Intel Xeon).", "r²SCAN single point with band energies, 2 runs (10 atoms, 45 k-points): 7 s (bands at 9 k-points) and 11 s (bands at 42 k-points) on 4 vCPUs (Intel Xeon).", "r²SCAN+SOC single point with band energies (10 atoms, 45 k-points, with a search for the band edges over many further k-points): 9 s on 16 vCPUs (Intel Xeon).", "Together these used 4.9 vCPU-minutes."]}}